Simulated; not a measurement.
{"series": "Ions by the loss of NH2 from Ti(NH2)(NMe2)ₙ, in the gas", "what_changes": "the number of NMe2 ligands, n", "about": "These values are gathered from the members' own records, and the series may have further members that aren't given here. A pair of members is compared in the methods that have both. The methods disagree on it if two put it in opposite orders, each by more than any stated margin, and it's otherwise too close to tell if one is within that margin. Signs are counted likewise. A percentage is null where the mean size is within the margin. Agreement between methods doesn't show that they're right.", "quantities": [{"quantity": "the threshold at 0 K of dissociative attachment, with the electron on what is lost, in eV", "methods_and_checks": ["A threshold is the least energy that an electron has to bring for the parts at rest, with no barrier or resonance calculated, and a negative one means that the step gives out energy. Single points in PySCF, in a triple-zeta basis with diffuse functions (quadruple zeta for CCSD(T)), on ωB97X-D3(BJ) structures, with a shared spin–orbit shift and, unless the value is vertical, zero-point energy. A member may never have been made. Each ion has the lowest form that any start reached. Other isomers weren't searched for, and may lie lower. Thresholds of attachment aren't checked against measurements."], "members": [{"member": "e⁻ + Ti(NH2) → Ti + NH2⁻", "note": "The methods disagree on the spin of Ti: the quintet is lower in r²SCAN-D4, by up to 0.37 eV. The relaxed Ti is taken as the triplet in every method.", "ωB97M-V": 2.6, "PBE0-D3(BJ)": 3.09, "r²SCAN-D4": 3.46, "B2GP-PLYP-D3(BJ)": 2.58, "CCSD(T)": 2.53}, {"member": "e⁻ + Ti(NH2)(NMe2) → Ti(NMe2) + NH2⁻", "note": "Ti(NH2)(NMe2) keeps 1 imaginary mode, of up to 124i cm⁻¹, which pushing the atoms that way didn't remove. The doublet of Ti(NMe2) lies too close to its quartet to be sure of its spin.", "ωB97M-V": 3.38, "PBE0-D3(BJ)": 3.43, "r²SCAN-D4": 3.48, "B2GP-PLYP-D3(BJ)": 3.46, "CCSD(T)": 3.52}, {"member": "e⁻ + Ti(NH2)(NMe2)2 → Ti(NMe2)2 + NH2⁻", "ωB97M-V": 3.46, "PBE0-D3(BJ)": 3.44, "r²SCAN-D4": 3.44, "B2GP-PLYP-D3(BJ)": 3.49}], "agreement": {"margin": 0.05, "all methods": {"on_each_member's_sign": {"agree": 3, "disagree": 0}, "on_each_pair's_order": {"agree": 0, "disagree": 0, "too_close_to_tell": 3}}, "PBE0-D3(BJ) against ωB97M-V": {"on_each_member's_sign": {"agree": 3, "disagree": 0}, "on_each_pair's_order": {"agree": 2, "disagree": 0, "too_close_to_tell": 1}, "mean_difference": 0.173, "mean_absolute_difference_as_percent_of_the_mean_size": 5.9, "mean_absolute_difference_in_changes_between_members_as_percent_of_their_mean_size": 59.3}, "r²SCAN-D4 against ωB97M-V": {"on_each_member's_sign": {"agree": 3, "disagree": 0}, "on_each_pair's_order": {"agree": 0, "disagree": 0, "too_close_to_tell": 3}, "mean_difference": 0.313, "mean_absolute_difference_as_percent_of_the_mean_size": 10.4, "mean_absolute_difference_in_changes_between_members_as_percent_of_their_mean_size": 102.3}, "B2GP-PLYP-D3(BJ) against ωB97M-V": {"on_each_member's_sign": {"agree": 3, "disagree": 0}, "on_each_pair's_order": {"agree": 2, "disagree": 0, "too_close_to_tell": 1}, "mean_difference": 0.03, "mean_absolute_difference_as_percent_of_the_mean_size": 1.4, "mean_absolute_difference_in_changes_between_members_as_percent_of_their_mean_size": 11.6}, "CCSD(T) against ωB97M-V": {"on_each_member's_sign": {"agree": 2, "disagree": 0}, "on_each_pair's_order": {"agree": 1, "disagree": 0}, "mean_difference": 0.035, "mean_absolute_difference_as_percent_of_the_mean_size": 3.5, "mean_absolute_difference_in_changes_between_members_as_percent_of_their_mean_size": 26.9}}}, {"quantity": "the threshold at 0 K of dissociative ionisation, in eV", "methods_and_checks": ["A threshold is the least energy that an electron has to bring for the parts at rest, with no barrier or resonance calculated, and a negative one means that the step gives out energy. Single points in PySCF, in a triple-zeta basis with diffuse functions (quadruple zeta for CCSD(T)), on ωB97X-D3(BJ) structures, with a shared spin–orbit shift and, unless the value is vertical, zero-point energy. A member may never have been made. Each ion has the lowest form that any start reached. Other isomers weren't searched for, and may lie lower. The check that follows covers only the members that are marked as within it. On 16 measured thresholds of dissociative ionisation (of halomethanes, three hydrides and three carbonyls), ωB97M-V is off by a mean of 0.25 eV (2.1%), which passes the limit of 3% that was set beforehand, as do its trends."], "members": [{"member": "e⁻ + Ti(NH2) → Ti⁺ + NH2 + 2 e⁻", "note": "ωB97M-V is 0.47 eV from CCSD(T) for this value, so the main value is unsure.", "ωB97M-V": 9.87, "PBE0-D3(BJ)": 10.05, "r²SCAN-D4": 10.11, "B2GP-PLYP-D3(BJ)": 10.05, "CCSD(T)": 10.34}, {"member": "e⁻ + Ti(NH2)(NMe2) → Ti(NMe2)⁺ + NH2 + 2 e⁻", "note": "Ti(NH2)(NMe2) keeps 1 imaginary mode, of up to 124i cm⁻¹, which pushing the atoms that way didn't remove. In B2GP-PLYP-D3(BJ), Ti(NMe2)⁺ slid away from the electronic state that it started in.", "ωB97M-V": 9.86, "PBE0-D3(BJ)": 9.86, "r²SCAN-D4": 9.87, "B2GP-PLYP-D3(BJ)": 9.99, "CCSD(T)": 10.16}, {"member": "e⁻ + Ti(NH2)(NMe2)2 → Ti(NMe2)2⁺ + NH2 + 2 e⁻", "ωB97M-V": 9.83, "PBE0-D3(BJ)": 9.71, "r²SCAN-D4": 9.74, "B2GP-PLYP-D3(BJ)": 9.79}], "agreement": {"margin": 0.05, "all methods": {"on_each_member's_sign": {"agree": 3, "disagree": 0}, "on_each_pair's_order": {"agree": 0, "disagree": 0, "too_close_to_tell": 3}}, "PBE0-D3(BJ) against ωB97M-V": {"on_each_member's_sign": {"agree": 3, "disagree": 0}, "on_each_pair's_order": {"agree": 0, "disagree": 0, "too_close_to_tell": 3}, "mean_difference": 0.02, "mean_absolute_difference_as_percent_of_the_mean_size": 1.0, "mean_absolute_difference_in_changes_between_members_as_percent_of_their_mean_size": null}, "r²SCAN-D4 against ωB97M-V": {"on_each_member's_sign": {"agree": 3, "disagree": 0}, "on_each_pair's_order": {"agree": 0, "disagree": 0, "too_close_to_tell": 3}, "mean_difference": 0.0533, "mean_absolute_difference_as_percent_of_the_mean_size": 1.2, "mean_absolute_difference_in_changes_between_members_as_percent_of_their_mean_size": null}, "B2GP-PLYP-D3(BJ) against ωB97M-V": {"on_each_member's_sign": {"agree": 3, "disagree": 0}, "on_each_pair's_order": {"agree": 0, "disagree": 0, "too_close_to_tell": 3}, "mean_difference": 0.09, "mean_absolute_difference_as_percent_of_the_mean_size": 1.2, "mean_absolute_difference_in_changes_between_members_as_percent_of_their_mean_size": null}, "CCSD(T) against ωB97M-V": {"on_each_member's_sign": {"agree": 2, "disagree": 0}, "on_each_pair's_order": {"agree": 0, "disagree": 0, "too_close_to_tell": 1}, "mean_difference": 0.385, "mean_absolute_difference_as_percent_of_the_mean_size": 3.9, "mean_absolute_difference_in_changes_between_members_as_percent_of_their_mean_size": null}}}, {"quantity": "the threshold at 0 K of dissociative attachment, with the electron on what remains, in eV", "methods_and_checks": ["A threshold is the least energy that an electron has to bring for the parts at rest, with no barrier or resonance calculated, and a negative one means that the step gives out energy. Single points in PySCF, in a triple-zeta basis with diffuse functions (quadruple zeta for CCSD(T)), on ωB97X-D3(BJ) structures, with a shared spin–orbit shift and, unless the value is vertical, zero-point energy. A member may never have been made. Each ion has the lowest form that any start reached. Other isomers weren't searched for, and may lie lower. Thresholds of attachment aren't checked against measurements."], "members": [{"member": "e⁻ + Ti(NH2) → Ti⁻ + NH2", "ωB97M-V": 3.21, "PBE0-D3(BJ)": 3.25, "r²SCAN-D4": 3.16, "B2GP-PLYP-D3(BJ)": 3.34, "CCSD(T)": 3.35}, {"member": "e⁻ + Ti(NH2)(NMe2) → Ti(NMe2)⁻ + NH2", "note": "Ti(NH2)(NMe2) keeps 1 imaginary mode, of up to 124i cm⁻¹, which pushing the atoms that way didn't remove.", "ωB97M-V": 3.28, "PBE0-D3(BJ)": 3.4, "r²SCAN-D4": 3.53, "B2GP-PLYP-D3(BJ)": 3.42, "CCSD(T)": 3.38}, {"member": "e⁻ + Ti(NH2)(NMe2)2 → Ti(NMe2)2⁻ + NH2", "note": "In the reference determinant of B2GP-PLYP-D3(BJ), Ti(NMe2)2⁻ is a mixture of spins (⟨S²⟩ is 1.41, against 0.75 for a pure doublet), which makes B2GP-PLYP-D3(BJ) less sure.", "ωB97M-V": 3.74, "PBE0-D3(BJ)": 3.73, "r²SCAN-D4": 3.78, "B2GP-PLYP-D3(BJ)": 3.96}], "agreement": {"margin": 0.05, "all methods": {"on_each_member's_sign": {"agree": 3, "disagree": 0}, "on_each_pair's_order": {"agree": 2, "disagree": 0, "too_close_to_tell": 1}}, "PBE0-D3(BJ) against ωB97M-V": {"on_each_member's_sign": {"agree": 3, "disagree": 0}, "on_each_pair's_order": {"agree": 3, "disagree": 0}, "mean_difference": 0.05, "mean_absolute_difference_as_percent_of_the_mean_size": 1.7, "mean_absolute_difference_in_changes_between_members_as_percent_of_their_mean_size": 24.5}, "r²SCAN-D4 against ωB97M-V": {"on_each_member's_sign": {"agree": 3, "disagree": 0}, "on_each_pair's_order": {"agree": 3, "disagree": 0}, "mean_difference": 0.08, "mean_absolute_difference_as_percent_of_the_mean_size": 3.3, "mean_absolute_difference_in_changes_between_members_as_percent_of_their_mean_size": 56.6}, "B2GP-PLYP-D3(BJ) against ωB97M-V": {"on_each_member's_sign": {"agree": 3, "disagree": 0}, "on_each_pair's_order": {"agree": 3, "disagree": 0}, "mean_difference": 0.163, "mean_absolute_difference_as_percent_of_the_mean_size": 4.8, "mean_absolute_difference_in_changes_between_members_as_percent_of_their_mean_size": 17.0}, "CCSD(T) against ωB97M-V": {"on_each_member's_sign": {"agree": 2, "disagree": 0}, "on_each_pair's_order": {"agree": 0, "disagree": 0, "too_close_to_tell": 1}, "mean_difference": 0.12, "mean_absolute_difference_as_percent_of_the_mean_size": 3.7, "mean_absolute_difference_in_changes_between_members_as_percent_of_their_mean_size": 57.1}}}]}